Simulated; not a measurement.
{"formula": "Hf2RhGe2", "space_group": "C2/m", "property": "plasma frequency and Fermi velocity", "method": {"name": "r²SCAN", "program": "The DFT code and BoltzTraP2 26.3.1", "known_error": "In our tests on 28 metals, its plasma frequencies missed the measured ones by 13% in the median and were mostly too high, most of all in the magnets Fe and FeSn, at 1.7 and 2.6 times the measured."}, "notes": ["BoltzTraP2 interpolated the bands from 326 irreducible k-points. The sums over the Fermi surface are at 300 K, without spin–orbit coupling. The plasma frequency is Drude's, unscreened. All electrons are taken to have one mean free path λ, which isn't calculated. Correlations that make electrons heavier are left out."], "structure": {"cell": {"a": 10.1, "b": 4.028, "c": 9.563, "beta": 117.53}, "sites": [["Hf", "4i", 0.0054, 0, 0.1797], ["Hf", "4i", 0.1836, 0, 0.6032], ["Rh", "4i", 0.2826, 0, 0.1431], ["Ge", "4i", 0.3629, 0, 0.9304], ["Ge", "4i", 0.4683, 0, 0.6175]], "relaxed_in": "r²SCAN", "starting_structure": "a calculated one from the Alexandria database"}, "values": {"plasma_frequency_eV": 3.0, "rms_fermi_velocity_1e5_m_per_s": 4.14, "resistivity_times_mean_free_path_1e-16_ohm_m2": 23.8, "lowest_plasma_frequency_eV": 2.61, "highest_plasma_frequency_eV": 3.55, "resistivity_times_mean_free_path_along_best_axis_1e-16_ohm_m2": 17.8, "resistivity_times_mean_free_path_along_worst_axis_1e-16_ohm_m2": 29.9}, "ground_state": {"method": "r²SCAN", "program": "dft", "energy_above_hull_meV_per_atom": 35, "magnetic_order": "none"}, "notes_on_the_results": {"notes": ["The plasma frequency is 3.55 eV at 7° from a, 2.76 along b and 2.61 at 7° from the normal to the ab plane, with a root mean square of 3.00. On their own k-mesh, these sums have 0.35 states per eV and atom at the Fermi level.", "The resistivity times λ is 17.8 × 10⁻¹⁶ Ω m² at 8° from a, 27.6 along b and 29.9 at 8° from the normal to the ab plane, with a harmonic mean of 23.8."]}, "run_times": {"this_property": ["r²SCAN single point with band energies, 3 runs (10 atoms, 288 k-points): from 7 s (bands at 134 k-points) to 30 s (bands at 320 k-points) on 16 vCPUs, summing to 47 s.", "BoltzTraP2, band interpolation and Boltzmann transport, 2 runs (10 atoms, 5 bands): 3 s (134 irreducible k-points) and 6 s (326 irreducible k-points) on 4 vCPUs (AMD EPYC).", "Together these used 13 vCPU-minutes."]}}